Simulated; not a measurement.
{"formula": "Zr3Ru2Ir", "space_group": "P4/mmm", "property": "Mössbauer parameters", "of": {"nucleus": "99Ru"}, "method": {"name": "r²SCAN", "program": "dft", "known_error": "In our tests its isomer shifts missed 11 measured ones by 0.06 mm/s on average, of a range of 1.9."}, "notes": ["The parameters are for atoms at rest. Velocities are for the γ ray of 89.4 keV. The coupling is eQVzz, for the excited level's tabulated quadrupole moment Q of +231 mb (Stone, IAEA, INDC(NDS)-0833, 2021).", "The isomer shift is against Ru metal, from the density at the nucleus by a straight line that is fitted to the measured shifts of 11 sites. Four of those are complex ions, which we calculated in salts of our own choice. We haven't compared this nucleus's calculated couplings with measured ones.", "Spin–orbit coupling is left out, which can move the gradients at and beside Ir. In our tests it moved some heavy elements' by next to nothing, and Bi's in Bi₂Se₃ by over half."], "structure": {"cell": {"a": 3.29, "c": 9.685}, "sites": [["Zr", "1a", 0, 0, 0], ["Zr", "2g", 0, 0, 0.3327], ["Ru", "2h", 0.5, 0.5, 0.1674], ["Ir", "1d", 0.5, 0.5, 0.5]], "relaxed_in": "r²SCAN", "starting_structure": "a calculated one from the Alexandria database"}, "values": {"sites": {"Ru": {"isomer_shift_mm_per_s": -0.08, "quadrupole_coupling_mm_per_s": 0.0, "Vzz_1e21_V_per_m2": 0.025, "asymmetry": 0, "Vzz_axis": "along c"}}}, "ground_state": {"method": "r²SCAN", "program": "dft", "energy_above_hull_meV_per_atom": 37, "magnetic_order": "none"}, "notes_on_the_results": {"notes": ["By Löwdin's projections, Ru's d orbitals hold 7.43 electrons, and dxy + dx²−y² − (dxz + dyz)/2 − dz² is +0.01, with z along the axis of Vzz. These counts move charge from anions to cations, so they compare only between sites with like neighbours, and to about 0.03 electron. A positive imbalance makes Vzz more positive, but uneven p orbitals, which aren't counted, often outweigh it."]}, "run_times": {"this_property": ["r²SCAN single point with electric field gradients (6 atoms, 3,888 k-points): 13 s on 16 vCPUs (AMD EPYC).", "r²SCAN single point with electric field gradients (6 atoms, 1,800 k-points): 22 s on 4 vCPUs (AMD EPYC).", "r²SCAN single point (6 atoms, 864 k-points): 15 s on 4 vCPUs (AMD EPYC).", "Together these used 5.9 vCPU-minutes."]}}